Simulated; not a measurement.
{"material": "amorphous SiO₂/largely crystalline HfO₂ with an oxide layer of 50% Ce and 50% Gd", "family": "dipole layers between amorphous silica and largely crystalline hafnia", "design": {"dopant": "Ce", "codopant": "Gd", "share": 50}, "added_cations_1e14_per_cm2": {"Ce": 3.63, "Gd": 3.63}, "method": "Learned potentials made this structure. NEP89 quenched the two films, and PET-MAD relaxed them, and then, with every mass set to 25 u, melted the middle of the stack at 5000 K, held it at 3200 K for 4.5 ps, cooled it to 1400 K in 9 ps and then to 100 K, and relaxed it. r²SCAN in VASP at 420 eV (PAW, Γ point, dipole correction) then relaxed it for up to 12 steps, towards 0.12 eV/Å. Atoms tagged 0 stayed where the potentials put them, and those tagged 2 moved as one body. A threshold shift is the vacuum step of a blank, which is the same stack with a layer of HfO₂, less this stack's. The learned potential is poor for open 4f shells, so it melted Y in place of Gd, and only the DFT relaxation tells the two apart. There Gd is trivalent, with its 4f electrons held in the core, so their levels are left out of the gap. Our DFT code has no PAW file of Eu, Gd or Yb with 4f in the core, so VASP calculated these cells. The undoped ones are our DFT code's.", "check_against_measurements": "This method missed its check: for six elements, differences between mean shifts were 0.32 V off, where 0.25 was allowed and predicting no change gives 0.44. That supports a large change's direction, and not its size. The other quantities are unchecked. No measured shift was compared for Ce. Measured with Gd alone, in other stacks: about −0.35 V from a cap of unknown dose, though +0.11 V without the gate's silicon overlayer (Caraveo-Frescas et al., Applied Physics Letters, 2012).", "limits": "There is no silicon channel, gate metal or fixed charge, and the layer was put at the interface by hand. The potentials have no explicit long-range electrostatics. PET-MAD's energies favour large dipoles more than r²SCAN's do, so it probably exaggerates differences between layers. The slab's free faces can set its gap. The melt's height is fixed by an assumed volume for each oxide, which the added thickness mostly repeats.", "note": "This is one small glass. Its step scatters from glass to glass by 0.6 to 1.2 V, depending on the layer, so only the mean of many is a prediction. A state's shares are of its weight inside VASP's PAW spheres, and another division would give other shares.", "zero_of_the_shifts": "The blank only adds HfO₂ to HfO₂, which should shift nothing, yet its vacuum step lies 0.26 ± 0.05 V from that of the stack with no layer, for an unknown cause. So the zero of these shifts is unsure by about that much, and those from the blank were mostly more negative than the measured ones.", "threshold_shift_of_all_cells_V": {"mean": -0.372, "standard_error": 0.061, "cells": 125, "mean_from_the_stack_with_no_layer": -0.116}, "r2SCAN": {"vacuum_step_hafnia_less_silica_eV": -1.958, "slab_gap_eV": 1.436, "highest_filled_state_shares": {"O": 0.97, "Si": 0.0, "Hf": 0.0, "Ce": 0.0, "Gd": 0.02}, "lowest_empty_state_shares": {"O": 0.01, "Si": 0.0, "Hf": 0.0, "Ce": 0.99, "Gd": 0.0}, "threshold_shift_V": 0.813, "largest_force_left_eV_per_angstrom": 0.107, "dopants": {"Ce": {"effective_coordination_number": 4.97, "oxygen_bond_angstrom": 2.233, "share_of_its_oxygens_on_Si": 0.39, "share_of_its_oxygens_on_Hf": 0.61}, "Gd": {"effective_coordination_number": 4.67, "oxygen_bond_angstrom": 2.227, "share_of_its_oxygens_on_Si": 0.61, "share_of_its_oxygens_on_Hf": 0.28}}, "Si_O_Si_bridges": 40, "oxygens_on_one_Si": 16, "O_O_bonds": 0}, "structure_from_the_learned_potentials": {"cell_angstrom": [10.5, 10.5, 29.0], "elements": "O O O O O O O O O Si O O Si Si O Si Si Si O O O O O O O Si O O O O O Si O O O O O O O O O O Si Si Si O Si O O O Si O O O Si Si O O Si Si Si O Si O Si Si O O Si O Si Si O Hf O O Hf Hf Hf O O Hf Hf O O O O Hf O O O O Hf Hf Hf Hf Hf O O O O Hf Hf O O O Hf O Hf O O O Hf Hf O O Hf O O Hf O Hf O O O Hf Hf O O O O O O Hf O O O O O O O O O O O O Ce O O Gd O Ce O O Ce O Gd O Gd Ce O O Gd O O O", "tags": "0110111011010100010100100010011100100001110011011111110100010000010011112111221212211112112211111122211222221222112122222212122111112212221211111111111111111111111111", "positions_angstrom": [[2.528, 2.356, 7.646], [1.86, 7.665, 10.832], [1.209, 2.138, 9.961], [9.384, 2.866, 5.373], [7.155, 2.2, 10.128], [0.499, 8.798, 12.774], [3.485, 2.272, 15.63], [5.701, 1.542, 8.031], [4.547, 2.193, 10.396], [0.294, 7.884, 11.504], [9.777, 0.232, 5.643], [10.347, 6.377, 11.938], [1.121, 2.605, 8.42], [9.019, 7.464, 16.118], [4.651, 5.591, 5.104], [5.046, 5.304, 8.258], [5.757, 1.38, 6.419], [10.141, 9.82, 9.555], [10.267, 6.33, 7.459], [5.181, 2.954, 12.903], [6.161, 8.542, 7.761], [0.676, 4.146, 8.264], [6.612, 3.409, 16.672], [8.3, 8.687, 6.092], [2.06, 7.514, 8.244], [2.782, 2.344, 6.028], [0.221, 1.902, 12.596], [6.246, 7.569, 5.318], [6.214, 5.723, 7.226], [9.577, 0.48, 10.448], [1.307, 9.789, 9.397], [9.992, 4.936, 11.233], [2.756, 3.814, 5.34], [6.211, 10.37, 5.944], [6.391, 1.428, 14.797], [10.495, 1.789, 7.579], [9.468, 9.701, 8.098], [2.093, 6.323, 5.934], [4.251, 1.66, 5.806], [3.883, 8.972, 9.356], [2.711, 2.367, 12.184], [6.098, 8.538, 10.645], [6.706, 8.83, 6.264], [8.045, 3.649, 5.96], [2.328, 8.535, 9.456], [6.016, 9.426, 13.407], [3.29, 5.213, 5.922], [4.38, 7.552, 12.452], [0.981, 4.227, 11.366], [4.91, 6.625, 9.2], [4.11, 3.072, 11.686], [5.618, 4.041, 9.03], [5.701, 5.667, 14.553], [7.02, 7.12, 12.734], [1.117, 7.121, 6.973], [6.951, 10.442, 14.304], [1.428, 1.684, 5.379], [7.371, 4.934, 5.132], [9.78, 4.975, 8.225], [1.26, 2.585, 11.532], [6.162, 5.963, 5.621], [6.855, 2.518, 5.983], [9.676, 9.382, 6.527], [8.59, 4.231, 7.4], [10.389, 1.69, 5.947], [5.343, 8.203, 9.204], [3.717, 4.89, 7.452], [0.492, 8.458, 6.282], [7.162, 6.229, 14.079], [9.383, 5.226, 9.762], [5.794, 2.464, 9.376], [5.83, 8.182, 12.265], [3.624, 9.155, 23.896], [3.646, 4.556, 18.413], [7.24, 2.767, 20.069], [3.285, 7.538, 15.312], [1.875, 2.755, 23.466], [1.876, 8.004, 23.464], [1.872, 1.974, 16.621], [7.127, 6.714, 23.833], [8.845, 0.348, 18.004], [3.624, 5.34, 22.366], [5.375, 8.003, 23.465], [1.839, 0.503, 18.088], [8.238, 0.234, 13.334], [0.673, 3.628, 16.574], [1.695, 7.961, 17.684], [0.129, 0.09, 22.365], [0.026, 8.104, 19.665], [3.674, 5.095, 16.459], [0.123, 3.905, 23.89], [5.374, 9.47, 22.076], [1.811, 1.492, 19.821], [5.537, 1.503, 19.743], [7.023, 4.205, 18.652], [10.443, 4.308, 18.443], [7.725, 1.678, 16.508], [5.085, 3.272, 18.948], [0.126, 6.716, 23.832], [3.626, 1.465, 23.838], [1.876, 4.219, 22.074], [7.156, 9.519, 18.267], [5.323, 7.146, 19.753], [8.877, 9.474, 22.072], [1.877, 1.492, 21.884], [8.878, 6.745, 21.878], [8.875, 2.753, 23.459], [0.126, 9.157, 23.89], [8.921, 1.582, 19.72], [7.122, 3.904, 23.886], [5.372, 1.491, 21.878], [7.126, 1.464, 23.829], [8.852, 6.917, 19.753], [1.809, 7.06, 19.682], [5.375, 6.742, 21.881], [7.568, 7.247, 15.352], [5.373, 2.754, 23.46], [8.874, 4.222, 22.071], [8.881, 1.494, 21.876], [0.125, 5.339, 22.364], [1.878, 6.741, 21.881], [7.125, 0.087, 22.364], [0.122, 0.338, 20.209], [3.625, 3.906, 23.892], [8.2, 5.034, 14.163], [7.124, 5.339, 22.364], [3.625, 0.088, 22.37], [0.062, 5.574, 20.214], [7.177, 8.142, 19.837], [1.699, 5.496, 18.28], [3.604, 5.526, 20.18], [3.686, 0.724, 20.206], [1.878, 9.468, 22.072], [8.876, 8.006, 23.461], [7.189, 0.202, 20.17], [3.625, 6.714, 23.836], [0.126, 1.464, 23.836], [5.373, 4.22, 22.07], [3.546, 8.027, 19.848], [7.126, 9.155, 23.889], [5.467, 5.779, 18.207], [1.401, 5.203, 14.113], [8.723, 2.909, 18.054], [7.428, 10.037, 15.845], [9.96, 8.684, 15.586], [9.846, 8.385, 10.315], [5.139, 3.355, 14.962], [7.054, 5.586, 20.258], [5.515, 8.418, 17.912], [2.776, 6.146, 12.412], [8.642, 8.008, 17.668], [4.972, 7.092, 16.181], [9.052, 3.944, 12.046], [6.19, 0.825, 17.933], [0.319, 9.478, 17.669], [3.81, 4.634, 11.464], [8.472, 1.787, 11.658], [8.736, 5.405, 18.387], [10.323, 10.412, 13.99], [10.053, 4.045, 14.416], [0.856, 0.523, 15.766], [9.936, 6.124, 16.098], [1.695, 6.218, 16.069], [2.446, 2.911, 18.485], [0.123, 2.824, 19.769], [9.1, 2.263, 15.171]]}, "structure_after_r2SCAN": {"cell_angstrom": [10.5, 10.5, 29.0], "elements": "O O O O O O O O O Si O O Si Si O Si Si Si O O O O O O O Si O O O O O Si O O O O O O O O O O Si Si Si O Si O O O Si O O O Si Si O O Si Si Si O Si O Si Si O O Si O Si Si O Hf O O Hf Hf Hf O O Hf Hf O O O O Hf O O O O Hf Hf Hf Hf Hf O O O O Hf Hf O O O Hf O Hf O O O Hf Hf O O Hf O O Hf O Hf O O O Hf Hf O O O O O O Hf O O O O O O O O O O O O Ce O O Gd O Ce O O Ce O Gd O Gd Ce O O Gd O O O", "tags": "0110111011010100010100100010011100100001110011011111110100010000010011112111221212211112112211111122211222221222112122222212122111112212221211111111111111111111111111", "positions_angstrom": [[2.528, 2.356, 7.646], [1.895, 7.663, 10.788], [1.242, 2.136, 9.955], [9.384, 2.866, 5.373], [7.212, 2.242, 10.046], [0.597, 8.799, 12.717], [3.664, 2.203, 15.41], [5.701, 1.542, 8.031], [4.59, 2.122, 10.35], [0.345, 7.879, 11.467], [9.777, 0.232, 5.643], [10.375, 6.386, 11.929], [1.121, 2.605, 8.42], [9.2, 7.424, 15.943], [4.651, 5.591, 5.104], [5.046, 5.304, 8.258], [5.757, 1.38, 6.419], [10.172, 9.822, 9.538], [10.267, 6.33, 7.459], [5.333, 2.938, 12.764], [6.161, 8.542, 7.761], [0.676, 4.146, 8.264], [6.821, 3.383, 16.475], [8.3, 8.687, 6.092], [2.06, 7.514, 8.244], [2.782, 2.344, 6.028], [0.306, 1.981, 12.584], [6.246, 7.569, 5.318], [6.214, 5.723, 7.226], [9.645, 0.489, 10.453], [1.333, 9.803, 9.365], [10.039, 4.963, 11.191], [2.756, 3.814, 5.34], [6.211, 10.37, 5.944], [6.507, 1.352, 14.676], [10.495, 1.789, 7.579], [9.468, 9.701, 8.098], [2.093, 6.323, 5.934], [4.251, 1.66, 5.806], [3.913, 8.976, 9.354], [2.784, 2.389, 12.152], [6.192, 8.55, 10.581], [6.706, 8.83, 6.264], [8.045, 3.649, 5.96], [2.357, 8.55, 9.428], [6.074, 9.306, 13.394], [3.29, 5.213, 5.922], [4.53, 7.471, 12.341], [1.039, 4.265, 11.298], [4.915, 6.626, 9.2], [4.186, 3.047, 11.607], [5.613, 4.042, 9.031], [5.838, 5.655, 14.399], [7.179, 7.068, 12.595], [1.117, 7.121, 6.973], [7.047, 10.353, 14.203], [1.428, 1.684, 5.379], [7.371, 4.934, 5.132], [9.78, 4.975, 8.225], [1.335, 2.63, 11.494], [6.162, 5.963, 5.621], [6.855, 2.518, 5.983], [9.676, 9.382, 6.527], [8.59, 4.231, 7.4], [10.389, 1.69, 5.947], [5.366, 8.2, 9.182], [3.717, 4.89, 7.452], [0.492, 8.458, 6.282], [7.319, 6.176, 13.939], [9.384, 5.256, 9.754], [5.82, 2.47, 9.339], [5.96, 8.123, 12.17], [3.86, 9.153, 23.621], [3.873, 4.528, 18.185], [7.462, 2.743, 19.809], [3.395, 7.463, 14.986], [2.111, 2.752, 23.19], [2.112, 8.001, 23.188], [2.082, 1.931, 16.435], [7.363, 6.712, 23.557], [9.045, 0.307, 17.782], [3.86, 5.337, 22.09], [5.611, 8.0, 23.189], [2.102, 0.444, 17.865], [8.278, 0.106, 13.178], [0.853, 3.564, 16.368], [1.934, 7.912, 17.472], [0.364, 0.087, 22.09], [0.249, 8.063, 19.412], [3.876, 5.074, 16.239], [0.359, 3.903, 23.614], [5.61, 9.467, 21.801], [2.048, 1.458, 19.566], [5.761, 1.489, 19.497], [7.235, 4.183, 18.418], [10.648, 4.268, 18.219], [7.897, 1.626, 16.342], [5.301, 3.248, 18.712], [0.362, 6.713, 23.557], [3.862, 1.463, 23.563], [2.112, 4.216, 21.799], [7.364, 9.484, 18.04], [5.566, 7.102, 19.497], [9.113, 9.471, 21.797], [2.113, 1.49, 21.609], [9.114, 6.742, 21.603], [9.111, 2.75, 23.183], [0.362, 9.154, 23.614], [9.146, 1.554, 19.474], [7.358, 3.901, 23.61], [5.608, 1.488, 21.603], [7.362, 1.461, 23.554], [9.069, 6.893, 19.501], [2.038, 7.02, 19.427], [5.611, 6.739, 21.605], [7.747, 7.218, 15.181], [5.609, 2.751, 23.184], [9.11, 4.22, 21.796], [9.117, 1.491, 21.601], [0.36, 5.336, 22.088], [2.114, 6.738, 21.605], [7.361, 0.085, 22.088], [0.353, 0.312, 19.936], [3.861, 3.904, 23.616], [8.278, 4.926, 14.091], [7.36, 5.336, 22.088], [3.861, 0.086, 22.094], [0.28, 5.551, 19.956], [7.396, 8.12, 19.605], [1.923, 5.426, 18.071], [3.842, 5.495, 19.934], [3.92, 0.709, 19.958], [2.114, 9.465, 21.797], [9.112, 8.003, 23.185], [7.412, 0.19, 19.92], [3.861, 6.711, 23.56], [0.361, 1.462, 23.56], [5.609, 4.218, 21.794], [3.785, 7.967, 19.554], [7.362, 9.152, 23.614], [5.683, 5.75, 17.948], [1.539, 5.065, 13.954], [8.927, 2.866, 17.811], [7.598, 9.971, 15.722], [10.156, 8.642, 15.444], [9.882, 8.386, 10.297], [5.328, 3.342, 14.812], [7.269, 5.575, 19.998], [5.746, 8.376, 17.656], [2.861, 6.143, 12.305], [8.838, 7.952, 17.491], [5.085, 7.123, 15.933], [9.126, 3.944, 11.999], [6.381, 0.789, 17.706], [0.529, 9.458, 17.484], [3.893, 4.598, 11.36], [8.464, 1.795, 11.617], [8.951, 5.358, 18.168], [10.397, 10.452, 13.868], [10.184, 3.958, 14.257], [0.975, 0.521, 15.658], [10.082, 6.061, 15.894], [1.844, 6.16, 15.87], [2.681, 2.878, 18.253], [0.349, 2.778, 19.5], [9.23, 2.116, 14.948]]}, "run_times": ["melt and quench of 2 cells with the learned potential PET-MAD, 64 runs (166 atoms): 2,301 to 6,951 s each on 4 vCPUs (AMD EPYC, Intel Xeon).", "r²SCAN relaxation in VASP, 128 runs (166 atoms): 1,410 to 22,341 s each on 16 vCPUs (AMD EPYC, Intel Xeon).", "HSE06 single point in VASP, 4 runs (166 atoms): 1,555 to 2,785 s each on 16 vCPUs (AMD EPYC, Intel Xeon)."]}